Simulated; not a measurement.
{"formula": "Ba3UZrS6", "space_group": "R-3c", "property": "electric field gradients and quadrupole couplings", "method": {"name": "r²SCAN+rVV10", "program": "dft", "known_error": "In our tests on 74 crystals, none a known magnet or with a U, 83 quadrupole couplings lay typically 10% from the measured ones, but small ones can be far off, and in four salts with nearly degenerate d orbitals Fe's Mössbauer splittings were mostly 1.6 to 3 times too large."}, "notes": ["The gradients are for atoms at rest. Vzz is the tensor's principal value of largest size. A coupling is the size of eQVzz/h, for the isotope's tabulated quadrupole moment Q (Stone, IAEA, INDC(NDS)-0833, 2021).", "Spin–orbit coupling is left out, which can move the gradients at and beside U. In our tests it moved some heavy elements' by next to nothing, and Bi's in Bi₂Se₃ by over half.", "The remaining notes are on the crystal's structure and ground state.", "A partly filled 5f shell has several states in r²SCAN, and a calculation can end in one that is up to 0.1 eV per atom above the lowest, with another gap and another ranking of the magnetic orders.", "The ground state's moments on uranium are the spins alone, without the orbital moments that spin–orbit coupling brings. The real moments on uranium, and their order, may be quite different, or they may vanish.", "r²SCAN puts the filled 5f levels of uranium too high and the empty ones too low, so the real gap may be much wider than r²SCAN's.", "r²SCAN+rVV10 can choose the wrong magnetic order, or give one to a crystal that really has none."], "caution": "The crystal's structure or ground state is in some doubt; see the notes after the results.", "values": {"sites": {"Ba": {"Vzz_1e21_V_per_m2": 4.88, "asymmetry": 0.58, "isotope": "137Ba", "quadrupole_coupling_size_MHz": 27.9, "highest_NQR_line_MHz": 14.7}, "U": {"Vzz_1e21_V_per_m2": null}, "Zr": {"Vzz_1e21_V_per_m2": -9.08, "asymmetry": 0.0, "isotope": "91Zr", "quadrupole_coupling_size_MHz": 38.6, "highest_NQR_line_MHz": 11.6}, "S": {"Vzz_1e21_V_per_m2": -1.22, "asymmetry": 0.71, "isotope": "33S", "quadrupole_coupling_size_MHz": 2.05, "highest_NQR_line_MHz": 1.11}}}, "structure": {"cell": {"a": 12.205, "c": 13.667}, "sites": [["Ba", "18e", 0.3745, 0, 0.25], ["U", "6a", 0, 0, 0.25], ["Zr", "6b", 0, 0, 0], ["S", "36f", 0.0252, 0.1828, 0.387]], "relaxed_in": "r²SCAN+rVV10", "starting_structure": "a guess, made by putting other elements into another crystal's structure, and relaxing or resizing it with learned potentials"}, "ground_state": {"method": "r²SCAN+rVV10", "program": "dft", "energy_above_hull_meV_per_atom": 0, "magnetic_order": "ferrimagnetic", "kind_of_order_is_decided_in_this_method": false}, "notes_on_the_results": {"notes": ["In 10²¹ V/m², Vzz comes out as −45.8 (asymmetry 0.14) at U. That isn't given as a value, since the f shell may be partly filled, and this calculation can't be relied on for which of its orbitals are filled.", "By Löwdin's projections, S's p orbital along the axis of Vzz holds 1.57 electrons, and the two across it 1.58 each on average. These counts move charge from anions to cations, so they compare only between sites with like neighbours, and to about 0.03 electron. In our tests an imbalance of under 0.2 electron followed the gradient poorly.", "The gradients are those of the magnetic state, whose order, uneven filling of the orbitals or slight distortion can give a site a gradient or an asymmetry that the structure's symmetry forbids. Where it makes a site's atoms differ, the largest is given. Vzz runs from −1.22 to −0.93 at S and from +4.58 to +4.88 at Ba. An NQR line leaves out the hyperfine field of that order, which would split it.", "The remaining notes are on the crystal's structure and ground state.", "The magnetic order is undecided, since the states that were compared may fill their orbitals differently. Its opposed U moments are equal, as in an antiferromagnet, and it counts as ferrimagnetic only because the cell that was calculated lacks the symmetry that relates their sites in the structure that is given.", "In its magnetic order, a distortion shifts atoms by up to 0.02 Å, which is averaged out in the structure that is given.", "The ground state's band edges weren't searched for again with spin–orbit coupling, so its gap with that may be too wide."]}, "run_times": {"this_property": ["r²SCAN+rVV10 single point with electric field gradients (44 atoms, 45 k-points, spin-polarised): 6.5 min on 16 vCPUs (Intel Xeon).", "r²SCAN+rVV10 single point (44 atoms, 45 k-points, spin-polarised): 8.6 min on 16 vCPUs (Intel Xeon).", "Together these used 4.0 vCPU-hours."]}}